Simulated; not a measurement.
{"formula": "YAuSb", "space_group": "P6_3/mmc", "property": "electric field gradients and quadrupole couplings", "method": {"name": "r²SCAN", "program": "dft", "known_error": "These runs use's own PAW data, which differ from the ground state's."}, "notes": ["The gradients are for atoms at rest. Vzz is the tensor's principal value of largest size. A coupling is the size of eQVzz/h, for the isotope's tabulated quadrupole moment Q (Stone, IAEA, INDC(NDS)-0833, 2021). A site's number counts its element's sites in the structure's order.", "Spin–orbit coupling is left out, which can move the gradients at and beside Au and Sb. In our tests it moved some heavy elements' by next to nothing, and Bi's in Bi₂Se₃ by over half."], "caution": "Some of these results are doubtful; see the notes after them.", "values": {"sites": {"Y1": {"Vzz_1e21_V_per_m2": 0.69, "asymmetry": 0.0}, "Y2": {"Vzz_1e21_V_per_m2": 4.61, "asymmetry": 0.0}, "Au": {"Vzz_1e21_V_per_m2": -7.25, "asymmetry": 0.0, "Vzz_axis": "along c (towards a neighbouring Au)", "isotope": "197Au", "quadrupole_coupling_size_MHz": 95.9, "highest_NQR_line_MHz": 47.9}, "Sb": {"Vzz_1e21_V_per_m2": -8.18, "asymmetry": 0.0, "isotope": "121Sb", "quadrupole_coupling_size_MHz": 107, "highest_NQR_line_MHz": 32.2}}}, "structure": {"cell": {"a": 4.529, "c": 16.618}, "sites": [["Y", "2a", 0, 0, 0], ["Y", "2b", 0, 0, 0.25], ["Au", "4f", "1/3", "2/3", 0.1644], ["Sb", "4f", "1/3", "2/3", 0.6067]], "relaxed_in": "r²SCAN", "starting_structure": "a calculated one, made by putting other elements into a structure from the Materials Project or the Crystallography Open Database and relaxing it with the learned potential PET-OMat"}, "ground_state": {"method": "r²SCAN", "program": "dft", "energy_above_hull_meV_per_atom": 12, "magnetic_order": "none"}, "notes_on_the_results": {"notes": ["By Löwdin's projections in the DFT code, Au's d orbitals hold 9.64 electrons, and dxy + dx²−y² − (dxz + dyz)/2 − dz² is −0.05, with z along the axis of Vzz. These counts move charge from anions to cations, so they compare only between sites with like neighbours, and to about 0.03 electron. A positive imbalance makes Vzz more positive, but uneven p orbitals, which aren't counted, often outweigh it.", "The gradient at Au is less sure than the known error says. Those of linear gold(I) were 11 to 38% too small, and those of square-planar gold(III) up to 1.9 mm/s off, most of all where the measured one is near zero.", "At Y1, Y2 and Sb, a coarser mesh of k-points may change the gradient by up to a quarter, or by 0.04 × 10²¹ V/m² where it is small.", "The remaining notes are on the crystal's structure and ground state.", "The ground state's bands, in r²SCAN, touch or overlap only slightly, and that functional can close a real gap."]}, "run_times": {"this_property": ["r²SCAN single point with electric field gradients (12 atoms, 784 k-points): 88 s on 4 vCPUs (Intel Xeon).", "r²SCAN single point with electric field gradients on a coarser k-mesh as a check (12 atoms, 363 k-points): 62 s on 4 vCPUs (Intel Xeon).", "r²SCAN single point (12 atoms, 363 k-points): 27 s on 4 vCPUs (AMD EPYC).", "Together these used 12 vCPU-minutes."]}}